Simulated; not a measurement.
{"formula": "Ag3UI2F6", "space_group": "C2/m", "property": "Bader charges", "method": {"name": "r²SCAN+U (U = 1 eV on uranium), with Bader's analysis of the density", "program": "our DFT code", "known_error": "In our tests on over 100 crystals, our DFT code's and VASP's mean charges of an element differed by 0.01 e in the median, and by about 0.3 e at most, in perchlorates, where our DFT code's match a calculation with all the electrons."}, "notes": ["Sites are numbered by element in the order of the structure's list, and are given only where an element's atoms differ by 0.05 e or more.", "A Bader charge is not an oxidation state: in a salt it's usually smaller, and in an alloy it also counts how the atoms share the space.", "Our own script averages the atoms' charges, and gives any maximum of the density on a bond between two like atoms of a non-metal or metalloid to those atoms.", "The values leave out spin–orbit coupling.", "The remaining notes are on the crystal's structure and ground state.", "The ground state's moments on uranium are the spins alone, without the orbital moments that spin–orbit coupling brings. The real moments on uranium, and their order, may be quite different, or they may vanish.", "In our tests on UO₂, CeO₂ and CeF₃, the gap in r²SCAN+U was about 1 to 3 eV too narrow (against the measured gaps in Chen and Kaltsoyannis, J. Phys. Chem. C 126, 11426, 2022; Lukens et al., Chemical Science, 2023; and Itoh et al., Journal of Luminescence, 2009).", "With spin–orbit coupling a gap in r²SCAN+U is usually too narrow, so it needn't be nearer the real one than the gap without.", "r²SCAN+U can choose the wrong magnetic order, or give one to a crystal that really has none."], "caution": "The crystal's structure or ground state is in some doubt; see the notes after the results.", "structure": {"cell": {"a": 14.505, "b": 7.471, "c": 4.937, "beta": 92.26}, "sites": [["Ag", "2a", 0, 0, 0], ["Ag", "4f", 0.25, 0.25, 0.5], ["U", "2d", 0, 0.5, 0.5], ["I", "4i", 0.1859, 0, 0.1445], ["F", "4i", 0.3782, 0, 0.7094], ["F", "8j", 0.0566, 0.2988, 0.7469]], "relaxed_in": "r²SCAN+U (U = 1 eV on uranium)", "starting_structure": "a calculated one from the Alexandria database"}, "values": {"mean_charges_e": {"Ag": 0.5, "U": 3.14, "I": -0.25, "F": -0.69}, "charges_of_unlike_sites_e": {"Ag1": 0.58, "Ag2": 0.47}, "mean_basin_volumes_Å3": {"Ag": 23.5, "U": 15.6, "I": 41.3, "F": 16.3}}, "ground_state": {"method": "r²SCAN+U", "program": "our DFT code", "energy_above_hull_meV_per_atom": 16, "magnetic_order": "ferromagnetic", "kind_of_order_is_decided_in_this_method": false}, "notes_on_the_results": {"notes": ["The remaining notes are on the crystal's structure and ground state.", "The magnetic order is undecided, since the lowest states are too close to rank with confidence."]}, "run_times": {"this_property": ["Our DFT code, r²SCAN+U single point with Bader charges (12 atoms, 144 k-points, spin-polarised): 44 s on 16 vCPUs (Intel Xeon)."]}}